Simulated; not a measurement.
{"material": "amorphous SiO₂/largely crystalline HfO₂ with an oxide layer of 50% In and 50% Nb, at 10.9×10¹⁴ cations/cm²", "family": "thinner and thicker dipole layers between amorphous silica and largely crystalline hafnia", "design": {"dopant": "Nb", "codopant": "In", "share": 50, "cations": 12}, "added_cations_1e14_per_cm2": {"In": 5.44, "Nb": 5.44}, "method": "Learned potentials made this structure. NEP89 quenched the two films, and PET-MAD relaxed them, and then, with every mass set to 25 u, melted the middle of the stack at 5000 K, held it at 3200 K for 4.5 ps, cooled it to 1400 K in 9 ps and then to 100 K, and relaxed it. r²SCAN at 500 eV (PAW, Γ point, dipole correction) then relaxed it for up to 12 steps, towards 0.12 eV/Å. Atoms tagged 0 stayed where the potentials put them, and those tagged 2 moved as one body. The undoped stacks' and crystalline oxides' values were calculated beforehand in the DFT code, with the same PAW files. A threshold shift is the vacuum step of a blank, which is the same stack with a layer of HfO₂, less this stack's. The blank's layer has as many cations as this one. What HSE06 adds to the blank is taken from a blank with eight. No cell was tested for whether bonds still join the silica to the hafnia.", "check_against_measurements": "At this dose the method failed its check. With La, Al and Y, mean shifts from the blank were 0.37 V off, where predicting no shift gives 0.29, though the three came out in the measured order. From the stack with no layer, which wasn't the check's zero, they were 0.20 V off. The measured values were interpolated or scaled from other doses, and the other elements and quantities are unchecked at this one. No measured shift was compared for In. No measured shift was compared for Nb.", "limits": "There is no silicon channel, gate metal or fixed charge, and the layer was put at the interface by hand. The potentials have no explicit long-range electrostatics. PET-MAD's energies favour large dipoles more than r²SCAN's do, so it probably exaggerates differences between layers. The slab's free faces can set its gap. The melt's height is fixed by an assumed volume for each oxide, which the added thickness mostly repeats.", "note": "This is one small glass. Its step scatters from glass to glass by 0.6 to 1.2 V, depending on the layer, so only the mean of many is a prediction. A state's shares are as the DFT code divides it among the atoms, and another division would give other shares.", "zero_of_the_shifts": "The blank only adds HfO₂ to HfO₂, which should shift nothing, yet its vacuum step lies 0.41 ± 0.05 V from that of the stack with no layer, for an unknown cause. So the zero of these shifts is unsure by about that much, and those from the blank were mostly more negative than the measured ones. This layer's mean shift is negative from the blank and positive from the stack with no layer, so the calculation doesn't show which way it moves a threshold.", "threshold_shift_of_all_cells_V": {"mean": -0.185, "standard_error": 0.071, "cells": 127, "mean_from_the_stack_with_no_layer": 0.226}, "r2SCAN": {"vacuum_step_hafnia_less_silica_eV": -0.68, "slab_gap_eV": 3.144, "highest_filled_state_shares": {"O": 0.94, "Si": 0.0, "Hf": 0.06, "Nb": 0.0, "In": 0.0}, "lowest_empty_state_shares": {"O": 0.4, "Si": 0.01, "Hf": 0.03, "Nb": 0.44, "In": 0.12}, "threshold_shift_V": -1.204, "largest_force_left_eV_per_angstrom": 0.9, "dopants": {"In": {"effective_coordination_number": 4.56, "oxygen_bond_angstrom": 2.106, "share_of_its_oxygens_on_Si": 0.46, "share_of_its_oxygens_on_Hf": 0.32}, "Nb": {"effective_coordination_number": 4.54, "oxygen_bond_angstrom": 1.913, "share_of_its_oxygens_on_Si": 0.2, "share_of_its_oxygens_on_Hf": 0.44}}, "Si_O_Si_bridges": 40, "oxygens_on_one_Si": 16, "O_O_bonds": 0}, "structure_from_the_learned_potentials": {"cell_angstrom": [10.5, 10.5, 31.0], "elements": "O O O Si O O O Si Si Si O O O O Si O O O O O O O O O O Si Si O O O Si Si O Si O O Si O O O Si Si Si O Si O O Si O O O O O O O O Si O Si O O Si Si O Si O Si Si O Si O O O Hf O O Hf O O Hf O O O Hf O O Hf Hf Hf O O Hf Hf O O O Hf Hf O O O O O O O Hf O Hf Hf Hf O O O O O O O Hf O O Hf O O Hf O Hf O O O Hf Hf O Hf O O O O O O O O Hf Hf O O O O O O O O Nb O O O O O O In O In O O O Nb In O Nb O Nb In In O Nb O O O Nb O In", "tags": "100111011010110110000010100110101110001000001010011100100010110000110111221221111112122221112211212222122111121212221111221121111111212112222121111111111111111111111111111111111111", "positions_angstrom": [[4.638, 8.401, 19.014], [8.244, 7.063, 5.21], [1.873, 1.411, 7.029], [8.831, 3.678, 14.231], [2.975, 6.133, 12.934], [2.351, 6.202, 10.217], [1.326, 9.439, 7.298], [7.055, 6.514, 10.812], [9.45, 6.084, 12.688], [7.905, 9.722, 8.505], [8.326, 1.524, 10.697], [9.821, 8.393, 6.488], [8.403, 6.798, 11.673], [10.147, 0.082, 11.987], [4.308, 3.884, 6.418], [2.309, 0.316, 12.129], [4.354, 3.819, 10.689], [9.495, 9.501, 8.835], [7.973, 9.884, 5.295], [5.726, 4.216, 5.695], [7.394, 2.097, 5.562], [3.8, 10.243, 7.523], [5.808, 9.627, 22.112], [7.485, 3.846, 7.612], [7.457, 6.029, 9.309], [7.238, 3.66, 5.999], [0.405, 1.994, 6.778], [0.819, 2.389, 11.762], [6.104, 5.535, 11.658], [1.698, 5.361, 7.765], [6.044, 9.35, 10.956], [2.68, 9.256, 8.146], [0.683, 1.064, 14.201], [2.873, 9.66, 11.182], [8.647, 3.897, 9.779], [7.784, 0.582, 7.625], [1.443, 4.853, 6.235], [3.001, 4.612, 5.724], [9.096, 4.495, 12.822], [8.394, 4.509, 5.22], [8.338, 4.94, 8.47], [3.43, 1.327, 7.419], [1.965, 6.646, 8.704], [0.536, 7.417, 8.761], [7.464, 2.831, 10.352], [4.382, 4.26, 8.022], [0.45, 6.328, 12.081], [0.031, 8.687, 7.891], [7.431, 8.528, 7.467], [2.274, 9.696, 9.671], [4.467, 9.743, 11.022], [6.22, 2.672, 9.336], [0.649, 3.451, 6.142], [0.347, 5.81, 5.431], [6.716, 3.104, 11.782], [4.195, 2.248, 6.331], [9.213, 5.822, 5.746], [9.158, 5.789, 7.373], [5.43, 4.106, 11.884], [9.852, 1.128, 5.898], [2.324, 8.27, 11.904], [0.874, 0.975, 12.589], [8.248, 0.815, 6.071], [3.086, 7.684, 8.086], [8.273, 8.459, 6.052], [10.147, 2.132, 8.174], [2.003, 6.626, 11.739], [4.688, 3.198, 9.237], [3.798, 1.894, 8.891], [2.337, 4.994, 18.291], [10.155, 9.459, 15.949], [6.091, 7.772, 10.662], [9.275, 1.089, 23.514], [5.352, 9.926, 24.215], [5.109, 6.151, 21.519], [4.078, 2.783, 25.412], [5.551, 6.246, 23.902], [0.222, 10.197, 21.562], [9.566, 7.942, 22.965], [2.394, 4.436, 21.693], [10.17, 4.044, 15.143], [10.008, 2.913, 19.54], [9.656, 0.352, 19.069], [2.971, 7.808, 25.159], [1.995, 6.376, 22.163], [1.183, 4.459, 23.719], [5.445, 2.713, 23.872], [7.905, 1.046, 25.05], [0.513, 6.455, 23.702], [10.091, 5.676, 21.712], [7.175, 0.247, 19.512], [8.471, 6.887, 21.313], [2.731, 4.462, 25.022], [3.532, 9.763, 25.607], [9.055, 3.784, 23.228], [7.247, 7.004, 22.878], [0.112, 2.657, 23.979], [0.435, 1.231, 20.343], [6.15, 8.194, 24.704], [7.0, 6.034, 25.4], [3.937, 4.366, 23.376], [6.465, 4.432, 23.495], [2.225, 4.621, 15.101], [8.865, 9.567, 25.013], [1.276, 8.404, 24.249], [8.243, 2.031, 18.77], [8.099, 2.132, 20.947], [4.993, 7.191, 17.358], [4.233, 2.001, 18.715], [8.126, 7.668, 24.574], [6.755, 6.713, 16.375], [9.274, 2.716, 25.532], [4.603, 0.593, 20.084], [1.6, 2.792, 25.584], [1.701, 6.217, 25.463], [1.255, 0.8, 24.044], [0.822, 2.902, 21.775], [9.262, 3.816, 21.214], [4.717, 3.965, 13.299], [9.73, 7.892, 20.043], [10.362, 9.896, 23.451], [4.004, 7.836, 23.501], [3.117, 8.758, 20.984], [6.282, 1.0, 21.211], [6.288, 0.103, 25.79], [5.705, 4.486, 20.389], [7.555, 4.263, 14.996], [3.761, 3.756, 20.395], [4.297, 6.731, 15.256], [5.069, 8.098, 21.055], [8.416, 9.238, 19.124], [9.436, 6.647, 16.883], [8.037, 4.36, 24.897], [7.695, 9.06, 17.321], [6.568, 0.985, 23.486], [8.16, 1.158, 16.824], [0.248, 1.586, 16.869], [6.798, 2.798, 25.38], [9.43, 6.092, 24.91], [3.954, 0.987, 23.536], [4.156, 6.074, 25.421], [6.872, 4.754, 16.814], [2.83, 1.182, 25.183], [5.637, 2.785, 21.794], [7.725, 5.047, 20.72], [9.368, 6.692, 14.203], [6.862, 9.948, 9.685], [2.216, 0.988, 19.664], [1.819, 5.355, 19.812], [3.124, 2.048, 15.376], [7.123, 8.042, 20.258], [6.626, 0.011, 16.26], [5.244, 9.134, 16.47], [6.05, 2.775, 19.202], [8.152, 3.793, 17.876], [1.643, 8.641, 18.812], [1.288, 7.204, 15.364], [0.956, 4.924, 17.383], [2.844, 7.832, 14.202], [3.3, 0.238, 17.591], [1.227, 7.36, 20.446], [5.772, 5.571, 18.571], [6.736, 9.775, 12.309], [3.267, 6.172, 17.731], [9.805, 0.655, 15.578], [8.216, 0.529, 12.686], [2.836, 3.44, 17.988], [0.191, 5.872, 15.863], [2.936, 9.733, 14.699], [3.035, 9.697, 19.281], [10.293, 1.877, 10.124], [1.492, 3.01, 16.227], [8.742, 2.047, 14.066], [3.885, 0.439, 15.702], [7.985, 10.021, 14.787], [4.992, 4.229, 16.16], [5.543, 0.559, 14.755], [3.993, 4.898, 14.785], [5.446, 1.282, 17.162], [8.414, 8.008, 15.623]]}, "structure_after_r2SCAN": {"cell_angstrom": [10.5, 10.5, 31.0], "elements": "O O O Si O O O Si Si Si O O O O Si O O O O O O O O O O Si Si O O O Si Si O Si O O Si O O O Si Si Si O Si O O Si O O O O O O O O Si O Si O O Si Si O Si O Si Si O Si O O O Hf O O Hf O O Hf O O O Hf O O Hf Hf Hf O O Hf Hf O O O Hf Hf O O O O O O O Hf O Hf Hf Hf O O O O O O O Hf O O Hf O O Hf O Hf O O O Hf Hf O Hf O O O O O O O O Hf Hf O O O O O O O O Nb O O O O O O In O In O O O Nb In O Nb O Nb In In O Nb O O O Nb O In", "tags": "100111011010110110000010100110101110001000001010011100100010110000110111221221111112122221112211212222122111121212221111221121111111212112222121111111111111111111111111111111111111", "positions_angstrom": [[5.399, 8.785, 18.821], [8.244, 7.063, 5.21], [1.873, 1.411, 7.029], [9.187, 3.799, 14.242], [3.312, 6.24, 12.806], [2.456, 6.221, 10.178], [1.326, 9.439, 7.298], [7.23, 6.504, 10.841], [9.671, 6.151, 12.637], [7.905, 9.722, 8.505], [8.434, 1.466, 10.562], [9.821, 8.393, 6.488], [8.637, 6.83, 11.583], [10.342, 0.221, 11.888], [4.308, 3.884, 6.418], [2.513, 0.428, 12.024], [4.499, 3.836, 10.684], [9.495, 9.501, 8.835], [7.973, 9.884, 5.295], [5.726, 4.216, 5.695], [7.394, 2.097, 5.562], [3.8, 10.243, 7.523], [6.73, 10.086, 21.86], [7.485, 3.846, 7.612], [7.508, 6.07, 9.294], [7.238, 3.66, 5.999], [0.405, 1.994, 6.778], [0.988, 2.495, 11.704], [6.384, 5.436, 11.675], [1.698, 5.361, 7.765], [6.165, 9.343, 11.019], [2.68, 9.256, 8.146], [1.023, 0.987, 14.132], [2.987, 9.693, 11.143], [8.662, 3.898, 9.751], [7.784, 0.582, 7.625], [1.443, 4.853, 6.235], [3.001, 4.612, 5.724], [9.261, 4.59, 12.8], [8.394, 4.509, 5.22], [8.338, 4.94, 8.47], [3.43, 1.327, 7.419], [1.965, 6.646, 8.704], [0.536, 7.417, 8.761], [7.533, 2.76, 10.262], [4.382, 4.26, 8.022], [0.684, 6.294, 12.065], [0.031, 8.687, 7.891], [7.431, 8.528, 7.467], [2.331, 9.737, 9.66], [4.581, 9.675, 11.041], [6.253, 2.607, 9.281], [0.649, 3.451, 6.142], [0.347, 5.81, 5.431], [6.825, 2.958, 11.724], [4.195, 2.248, 6.331], [9.213, 5.822, 5.746], [9.158, 5.789, 7.373], [5.614, 4.049, 11.865], [9.852, 1.128, 5.898], [2.392, 8.34, 11.865], [1.099, 1.075, 12.505], [8.248, 0.815, 6.071], [3.086, 7.684, 8.086], [8.273, 8.459, 6.052], [10.147, 2.132, 8.174], [2.21, 6.668, 11.716], [4.731, 3.181, 9.226], [3.798, 1.894, 8.891], [2.88, 5.324, 18.096], [10.44, 9.721, 16.47], [6.241, 7.75, 10.846], [10.119, 1.563, 23.248], [6.195, 10.4, 23.948], [5.91, 6.603, 21.303], [4.921, 3.257, 25.146], [6.394, 6.721, 23.636], [1.16, 10.527, 21.324], [10.394, 8.401, 22.687], [3.193, 4.867, 21.483], [10.596, 4.296, 15.004], [10.979, 3.295, 19.316], [10.609, 0.658, 18.918], [3.815, 8.283, 24.892], [2.831, 6.852, 21.899], [2.027, 4.933, 23.453], [6.288, 3.187, 23.606], [8.749, 1.521, 24.784], [1.357, 6.93, 23.436], [10.91, 6.166, 21.384], [8.124, 0.671, 19.241], [9.224, 7.357, 21.016], [3.575, 4.936, 24.755], [4.376, 10.238, 25.341], [9.896, 4.259, 22.921], [8.056, 7.497, 22.604], [0.956, 3.132, 23.713], [1.339, 1.622, 20.203], [6.994, 8.669, 24.437], [7.843, 6.508, 25.133], [4.781, 4.84, 23.11], [7.309, 4.906, 23.229], [2.664, 4.913, 15.087], [9.709, 10.042, 24.746], [2.12, 8.878, 23.983], [9.339, 2.339, 18.427], [8.887, 2.664, 20.514], [5.59, 7.498, 17.164], [4.857, 2.504, 18.505], [8.97, 8.142, 24.307], [7.183, 6.794, 16.132], [10.117, 3.19, 25.265], [5.548, 1.116, 19.745], [2.444, 3.266, 25.318], [2.545, 6.692, 25.197], [2.099, 1.274, 23.777], [1.657, 3.311, 21.582], [10.076, 4.278, 20.892], [4.964, 3.961, 13.304], [10.45, 8.278, 19.648], [11.206, 10.371, 23.184], [4.848, 8.31, 23.234], [4.126, 9.483, 20.878], [7.162, 1.404, 20.909], [7.132, 0.578, 25.523], [6.462, 4.932, 20.223], [7.926, 4.251, 15.094], [4.508, 4.164, 20.17], [4.796, 6.943, 15.038], [5.948, 8.562, 20.83], [9.234, 9.609, 18.664], [9.852, 6.929, 16.785], [8.881, 4.834, 24.631], [7.932, 9.242, 17.141], [7.412, 1.459, 23.219], [8.613, 1.326, 16.7], [0.423, 2.095, 16.75], [7.642, 3.273, 25.114], [10.273, 6.566, 24.643], [4.798, 1.461, 23.27], [5.0, 6.549, 25.155], [7.325, 4.845, 16.936], [3.674, 1.657, 24.916], [6.504, 3.208, 21.48], [8.518, 5.51, 20.46], [9.648, 6.856, 14.103], [6.863, 9.909, 9.674], [3.117, 1.426, 19.55], [2.471, 5.655, 19.644], [3.439, 2.24, 15.171], [7.945, 8.542, 19.972], [7.036, 0.271, 16.118], [5.613, 9.42, 16.227], [6.559, 3.543, 18.63], [8.964, 4.129, 17.683], [2.512, 8.924, 18.753], [1.603, 7.476, 15.136], [1.44, 5.352, 17.3], [3.269, 7.979, 14.068], [3.785, 0.563, 17.359], [1.84, 7.625, 20.2], [6.452, 6.104, 18.476], [6.924, 9.868, 12.3], [3.877, 6.457, 17.559], [10.206, 0.778, 15.543], [8.382, 0.685, 12.675], [3.275, 3.75, 17.807], [0.581, 6.121, 15.759], [3.434, 9.909, 14.503], [3.868, 10.066, 19.131], [10.425, 1.832, 10.116], [1.93, 3.272, 16.128], [9.168, 2.178, 14.007], [4.322, 0.673, 15.485], [8.549, 10.176, 14.66], [5.398, 4.413, 16.125], [6.039, 0.82, 14.561], [4.444, 5.088, 14.749], [5.954, 1.568, 16.955], [8.701, 8.132, 15.503]]}, "run_times": ["melt and quench of 2 cells with the learned potential PET-MAD, 64 runs (180 atoms): 2,372 to 5,645 s each on 4 vCPUs (AMD EPYC, Intel Xeon).", "r²SCAN relaxation, 128 runs (180 atoms): 135 to 1,018 s each on 16 vCPUs (AMD EPYC, Intel Xeon).", "HSE06 single point, 4 runs (180 atoms): 771 to 895 s each on 16 vCPUs (AMD EPYC)."]}